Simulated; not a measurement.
{"material": "amorphous Al₇₆Zr₂₄ oxide", "nominal_atomic_percent": {"Al": 29.01, "O": 61.83, "Zr": 9.16}, "how_its_cells_were_made": "The learned potential PET-MAD-S 1.6 cooled 6 melts of about 99 atoms (starting temperature 3700 to 4200 K) at 81 to 93 K/ps, with its pressure corrected to DFT's, to 45% of their starting temperature, and then to 300 K in a few ps. VASP, in r²SCAN+rVV10 without spin, then relaxed each glass's atoms and volume at 0 K. Springs kept the hot anions from pairing. So fast a quench leaves more disorder than a real glass has, and the composition may really crystallise or unmix.", "cell": "Number 6 of 6. One cell's values scatter about the glass's.", "atoms_in_the_cell": {"Al": 30, "O": 63, "Zr": 9}, "structure": {"method": "A learned potential's quench, last relaxed in r²SCAN+rVV10 by our DFT code.", "cubic_cell_side_angstrom": 10.495, "positions_angstrom": {"Al": [[6.74, 8.81, 6.68], [6.51, 1.6, 6.51], [4.48, 7.33, 6.41], [8.39, 2.61, 1.62], [3.21, 4.61, 5.05], [5.99, 1.12, 1.38], [10.24, 3.26, 9.49], [1.35, 0.71, 8.01], [5.15, 2.44, 3.76], [4.5, 0.63, 8.85], [3.64, 1.83, 5.93], [4.75, 7.74, 9.16], [0.47, 6.0, 4.19], [1.39, 4.29, 1.51], [3.77, 9.37, 1.4], [7.26, 6.53, 0.84], [9.23, 2.28, 6.85], [2.76, 6.62, 0.18], [6.0, 4.59, 6.18], [1.84, 1.26, 0.19], [9.51, 10.11, 0.63], [10.22, 6.23, 10.19], [10.47, 7.53, 2.04], [0.72, 1.03, 5.34], [2.84, 1.75, 2.7], [7.02, 4.86, 3.35], [3.0, 7.35, 3.85], [0.22, 0.33, 2.74], [9.81, 3.71, 4.12], [2.01, 8.24, 6.95]], "O": [[6.06, 4.25, 7.9], [7.61, 2.02, 7.9], [9.76, 3.72, 7.85], [0.48, 7.45, 6.53], [8.42, 3.88, 2.95], [2.74, 0.27, 1.47], [6.5, 1.19, 3.23], [1.1, 9.4, 7.97], [1.04, 7.08, 0.5], [2.81, 0.67, 9.23], [6.46, 7.75, 10.35], [3.59, 8.15, 0.21], [3.21, 3.43, 6.61], [10.22, 0.81, 7.07], [5.87, 1.13, 9.92], [10.11, 10.34, 4.51], [10.45, 2.64, 5.35], [3.75, 5.81, 3.87], [0.28, 0.75, 0.89], [3.04, 8.07, 5.49], [8.05, 2.02, 5.52], [6.7, 2.72, 1.11], [0.55, 4.51, 3.04], [3.34, 3.0, 4.13], [9.04, 6.72, 0.89], [5.68, 2.94, 5.48], [4.3, 0.83, 4.48], [3.37, 7.68, 7.87], [2.01, 2.68, 1.35], [9.55, 6.95, 3.49], [10.1, 9.24, 2.06], [7.43, 9.17, 3.55], [8.34, 8.09, 6.15], [0.88, 1.98, 9.25], [5.09, 9.5, 9.02], [2.9, 5.18, 1.22], [9.71, 5.13, 5.24], [5.71, 8.1, 5.2], [5.82, 7.56, 7.6], [1.67, 5.41, 5.43], [1.39, 7.2, 3.17], [6.94, 6.45, 2.59], [4.53, 3.31, 9.79], [1.51, 1.09, 3.65], [9.28, 1.55, 2.77], [7.02, 5.43, 5.03], [8.77, 2.94, 10.38], [6.5, 5.01, 0.31], [4.45, 5.52, 6.33], [7.69, 9.59, 7.97], [7.88, 0.29, 0.82], [5.41, 9.96, 1.62], [4.48, 2.11, 1.99], [9.77, 6.6, 8.55], [9.26, 9.1, 9.77], [2.17, 0.91, 6.39], [1.85, 5.11, 8.33], [5.58, 4.03, 3.03], [6.61, 10.42, 5.73], [3.84, 8.64, 3.01], [0.31, 4.56, 0.08], [4.15, 6.03, 9.64], [4.85, 1.3, 7.26]], "Zr": [[4.79, 4.19, 1.13], [8.21, 0.47, 4.25], [9.63, 8.62, 7.8], [5.4, 9.72, 3.86], [3.79, 4.5, 8.25], [6.79, 3.07, 9.46], [6.99, 9.64, 9.84], [7.82, 7.34, 4.36], [0.33, 5.41, 7.04]]}}, "density": {"method": "The volume that VASP's r²SCAN+rVV10 gave after the learned potential's quench.", "known_error": "It was 4% from the measured density (root mean square) in 45 oxide glasses and dense films.", "g_per_cm3": 3.79}, "thermal_conductivity": {"method": "Calculated by the harmonic theory of Allen and Feldman, in r²SCAN+rVV10 without spin, by our plane-wave PAW DFT code. That relaxed the cell's atoms again at its volume, to 0.003 eV/Å, and found its force constants by perturbation theory, at 500 eV and Γ. They were interpolated to 4×4×4 wavevectors, with the long-ranged forces of the Born charges. A mode's diffusivity sums its couplings to the others by the heat flux, and we gave that sum's delta function a Gaussian's standard deviation of 1.4 meV, which is four spacings of the lower half of the modes. The modes have Bose–Einstein statistics, and the structure is frozen at every temperature. Anharmonicity, the long free paths of sound waves, any electrons' heat and a film's interfaces are left out.", "known_error": "It usually reads low, and it failed its check on films. For about 55 bulk oxide glasses at room temperature, it gave a median 0.8 of the measured value, and 0.65 to 1.1 for eight in ten. About a quarter of those were measured as diffusivities, which we multiplied by our own heat capacities. For 19 oxide and nitride films the median was 0.8 too, but that range was 0.5 to 1.6, and it predicted the changes between one laboratory's films no better than assuming none. In–Zn and In–Ga–Zn oxides read 0.45 to 0.75, and no oxide of Hf or Zr could be checked. Other temperatures are nearly unchecked, and the cold values can be much lower still, as Si₃N₄'s was at 100 K.", "at_300_k_w_per_m_k": 1.27, "along_x_y_and_z_at_300_k_w_per_m_k": [1.26, 1.14, 1.41], "by_temperature_w_per_m_k": {"100 K": 0.491, "150 K": 0.77, "200 K": 0.989, "250 K": 1.15, "300 K": 1.27, "400 K": 1.43, "500 K": 1.51, "600 K": 1.57}}, "dielectric_response": {"method": "Perturbation theory in r²SCAN+rVV10 by our DFT code, on a shifted 2×2×2 mesh, with the ions' part from the harmonic modes at Γ. One soft mode can dominate that part in a cell.", "known_error": "These weren't themselves checked against measurements. In 356 oxide cells both constants were a median 2% above those of a method in VASP, whose static constant erred by about 25% against measured oxides. That one was 1.6 to 1.8 times too high for five of nine films with much La or Zr, and only 0.4 to 0.6 of the four highest measured constants, those of Nb₂O₅, SrTa₂O₆, LaLuO₃ and a bismuth borate.", "electronic_dielectric_constant": 3.27, "static_dielectric_constant": 11.6, "mean_born_charges_e": {"Al": 2.84, "O": -2.02, "Zr": 4.66}}, "run_times": ["r²SCAN+rVV10 relaxation, perturbation theory with a field and Allen–Feldman sums in our DFT code (102 atoms): 277 s on 16 vCPUs (AMD EPYC)."]}